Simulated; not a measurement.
{"formula": "OsBr2F2", "space_group": "Cmmm", "property": "Mössbauer parameters", "of": {"nucleus": "189Os"}, "method": {"name": "r²SCAN+rVV10", "program": "dft", "known_error": "These runs use the DFT code's usual PAW data, as the ground state did."}, "notes": ["The parameters are for atoms at rest. Velocities are for the γ ray of 36.2 keV. The coupling is eQVzz, for the ground level's tabulated quadrupole moment Q of +860 mb (Stone, IAEA, INDC(NDS)-0833, 2021).", "The hyperfine field rests on the calculated magnetic order, leaves out its orbital and dipolar parts, which can be as large, and isn't given as a value. It has hardly been tested at this nucleus, and may be several times off.", "The isomer shift is against a source of ¹⁸⁹Ir, from the density at the nucleus by a straight line that is fitted to the measured shifts of 5 sites. So few sites, none of them in an alloy, make the known error itself unsure, and three of them are complex ions, which we calculated in salts of our own choice. We haven't compared this nucleus's calculated couplings with measured ones.", "Spin–orbit coupling is left out, which can move the gradients at and beside Os. In our tests it moved some heavy elements' by next to nothing, and Bi's in Bi₂Se₃ by over half.", "The gradients are those of the magnetic state, whose order, uneven filling of the orbitals or slight distortion can give a site a gradient or an asymmetry that the structure's symmetry forbids.", "The gradient at Os depends on how its open d shell is filled, which spin–orbit coupling, left out here, can change. In our tests on four salts of Fe with nearly degenerate d orbitals, the splittings were mostly 1.6 to 3 times too large.", "Where the asymmetry is near 1, the signs and Vzz's axis say little.", "The remaining notes are on the crystal's structure and ground state.", "Without a U, the gap in r²SCAN+rVV10 of a compound with moments on an open d shell can be several times too narrow.", "The magnetic orders were compared without spin–orbit coupling, which is strong on Os, and can change which is lowest.", "r²SCAN+rVV10 can choose the wrong magnetic order, or give one to a crystal that really has none."], "caution": "The crystal's structure or ground state is in some doubt; see the notes after the results.", "values": {"sites": {"Os": {"isomer_shift_mm_per_s": 0.69, "quadrupole_coupling_mm_per_s": 3.13, "Vzz_1e21_V_per_m2": 4.39, "asymmetry": 0.87, "Vzz_axis": "along b", "contact_hyperfine_field_T": null}}}, "structure": {"cell": {"a": 7.464, "b": 7.078, "c": 3.713}, "sites": [["Os", "2a", 0, 0, 0], ["Br", "4j", 0, 0.2361, 0.5], ["F", "4g", 0.2537, 0, 0]], "relaxed_in": "r²SCAN+rVV10", "starting_structure": "a calculated one, made by putting other elements into a structure from the Materials Project or the Crystallography Open Database and relaxing it with the learned potential PET-OMat"}, "ground_state": {"method": "r²SCAN+rVV10", "program": "dft", "energy_above_hull_meV_per_atom": 0, "magnetic_order": "antiferromagnetic"}, "notes_on_the_results": {"notes": ["At Os the calculation gives a contact hyperfine field of size 63.4 T.", "By Löwdin's projections in the DFT code, Os's d orbitals hold 6.22 electrons, and dxy + dx²−y² − (dxz + dyz)/2 − dz² is −0.43, with z along the axis of Vzz. These counts move charge from anions to cations, so they compare only between sites with like neighbours, and to about 0.03 electron. A positive imbalance makes Vzz more positive, but uneven p orbitals, which aren't counted, often outweigh it.", "The remaining notes are on the crystal's structure and ground state.", "By the formula's charges, its Os has four 5d electrons, and in an octahedron spin–orbit coupling usually leaves such an ion with no moment (J = 0). So the real crystal may well have no moments on Os, and no order of them. In our tests K₂OsBr₆ and Ba₂YIrO₆ kept their moments even with the coupling, though both are really non-magnetic (Warzanowski et al., doi:10.1103/PhysRevB.108.125120, 2023; and Hammerath et al., arXiv:1707.06027, 2017)."]}, "run_times": {"this_property": ["r²SCAN+rVV10 single point with electric field gradients (10 atoms, 192 k-points, spin-polarised): 40 s on 4 vCPUs (Intel Xeon).", "r²SCAN+rVV10 single point (10 atoms, 192 k-points, spin-polarised): 17 s on 16 vCPUs (Intel Xeon).", "Together these used 7.2 vCPU-minutes."]}}